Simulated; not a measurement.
{"formula": "Hf2V3Ge4", "space_group": "P2_1/c", "property": "relaxed structure and formation energy", "method": {"name": "r²SCAN", "program": "dft", "known_error": "On alloys and other crystals with few anions or none in our tests, it missed measured formation enthalpies by 0.05 eV per atom and volumes by 1.5% on average. Its competing phases and elements may have used any of our builds. Put on one zero, their energies agreed within 0.13 meV per atom in nine of ten, but about one magnetic run in fifty ended in another state."}, "notes": ["A learned potential took the relaxation's first steps, and DFT finished it. No distortion of lower symmetry was looked for, except any that an order of spins or orbitals brings, so the crystal may be unstable against one.", "The values with spin–orbit coupling rest on a further run, with no atom moved. All the others leave it out.", "The hull is built from a list of measured and predicted phases of these elements, in the same method. Most of those were relaxed by a learned potential and then loosely by DFT, which in a few left the potential's cell as it was.", "In our tests the cohesive energies of 22 transition metals missed by 0.4 eV per atom on average, and a compound carries its elements' errors in proportion.", "The states at the Fermi level are averaged over about 0.1 eV.", "A label such as V1 counts that element's sites, in the structure's order.", "The formation energy is relative to hcp Hf, bcc V and diamond Ge.", "Our list of phases has no other structure of this formula, so none was compared."], "values": {"formation_energy_eV_per_atom": -0.607, "energy_above_hull_meV_per_atom": 0, "cohesive_energy_eV_per_atom": 5.3, "band_gap_eV": 0.0, "states_at_fermi_level_per_eV_per_atom": 0.51, "unenhanced_sommerfeld_coefficient_mJ_per_K2_per_mol_of_atoms": 1.21, "density_g_per_cm3": 9.51, "volume_Å3_per_atom": 15.53, "magnetic_order": "none", "formation_energy_with_spin_orbit_eV_per_atom": -0.608, "band_gap_with_spin_orbit_eV": 0.0, "states_at_fermi_level_with_spin_orbit_per_eV_per_atom": 0.52, "dimensions_of_bonding": 3, "is_polar": false, "nearest_neighbours_Å": {"V–Ge": 2.45, "Hf–Ge": 2.71}, "neighbours": {"Hf": "7 Ge at 2.71 to 2.86 Å, 4 V at 3.13 to 3.20 Å and 3 Hf (1 at 3.30 and 2 at 3.47 Å)", "V1": "6 Ge (2 at 2.57, 2 at 2.61 and 2 at 2.64 Å), 4 V (2 at 2.92 and 2 at 2.95 Å) and 4 Hf (2 at 3.14 and 2 at 3.20 Å)", "V2": "6 Ge at 2.45 to 2.60 Å, 2 V at 2.92 and 2.95 Å and 2 Hf at 3.13 and 3.17 Å", "Ge1": "5 V at 2.45 to 2.61 Å, 1 Ge at 2.54 Å and 3 Hf (1 at 2.71, 1 at 2.79 and 1 at 2.85 Å)", "Ge2": "4 V at 2.46 to 2.64 Å, 1 Ge at 2.64 Å and 4 Hf at 2.71 to 2.86 Å"}, "lowest_mixture_of_other_formulas": [{"formula": "HfV6Ge6", "space_group": "P6/mmm", "share_of_atoms": 0.5, "formation_energy_eV_per_atom": -0.456, "structure_is_by_analogy": true}, {"formula": "Hf3V2Ge3", "space_group": "P6_3/mcm", "share_of_atoms": 0.41, "formation_energy_eV_per_atom": -0.695, "structure_is_from": "Alexandria"}, {"formula": "HfGe2", "space_group": "Cmcm", "share_of_atoms": 0.09, "formation_energy_eV_per_atom": -0.479, "structure_is_from": "the Materials Project"}], "energy_above_that_mixture_meV_per_atom": -51}, "structure": {"cell": {"a": 6.704, "b": 6.707, "c": 6.611, "beta": 109.93}, "sites": [["Hf", "4e", 0.3123, 0.1715, 0.4467], ["V", "2a", 0, 0, 0], ["V", "4e", 0.2494, 0.6665, 0.2537], ["Ge", "4e", 0.001, 0.1339, 0.636], ["Ge", "4e", 0.4159, 0.5428, 0.6488]], "relaxed_in": "r²SCAN", "before_relaxation": {"source": "a calculated one from the Alexandria database", "space_group": "P2_1/c", "cell": {"a": 6.742, "b": 6.744, "c": 6.647, "beta": 109.94}, "sites": [["Hf", "4e", 0.3126, 0.1712, 0.4476], ["V", "2a", 0, 0, 0], ["V", "4e", 0.2503, 0.6651, 0.2541], ["Ge", "4e", 0.0012, 0.135, 0.6365], ["Ge", "4e", 0.4146, 0.5428, 0.6489]]}}, "notes_on_the_results": {"notes": ["The relaxed crystal is itself among the listed phases, one from Alexandria.", "No lower state came from starting with parallel or opposed spins. The first, coarse run had moments, which died in the relaxation."]}, "run_times": {"relaxation_and_ground_state": ["The learned potential PET-OMat, first guess at the structure, which DFT may not use (18 atoms): 14 s on 4 vCPUs (AMD EPYC).", "r²SCAN single point (18 atoms, 36 k-points, spin-polarised): 78 s on 4 vCPUs (Intel Xeon).", "r²SCAN single point, 12 runs: from 7 s (18 atoms, 128 k-points, light settings) to 1.8 min (36 atoms, 72 k-points, spin-polarised, light settings) on 16 vCPUs, summing to 6.6 min.", "r²SCAN relaxation, 2 runs (18 atoms, 150 k-points, spin-polarised, 5 steps): 50 to 51 s each on 16 vCPUs (AMD EPYC).", "r²SCAN single point with band energies (18 atoms, 150 k-points, bands at 246 k-points): 50 s on 16 vCPUs (Intel Xeon).", "r²SCAN single point with density of states (18 atoms, 72 k-points, 576-point k-mesh for the density of states): 20 s on 16 vCPUs (AMD EPYC).", "r²SCAN+SOC single point with density of states (18 atoms, 72 k-points, 576-point k-mesh for the density of states): 2.0 min on 16 vCPUs (Intel Xeon).", "Together these used 3.2 vCPU-hours."]}}